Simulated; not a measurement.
{"series": "Guests put into the same voids of amorphous W₆₄B₂₀N₁₆, in which only the guest changes", "guest": "Zn", "host": "amorphous W₆₄B₂₀N₁₆", "what": "One extra Zn atom, put in turn into each cell's roomiest void and the roomiest that lies 4.5 Å or more from that, and the lowest way that was found out of the place in which it comes to rest. That can be the site of a host atom, which it has pushed away. These are single hops, often uphill or with neighbours moving too, and not a path across the film.", "method": "Plane-wave PAW DFT in our DFT code, in neutral cells at the host's own lattice, with a Gaussian smearing of 0.1 eV and no vibrational terms. r²SCAN relaxed the atoms to about 0.025 eV/Å, and ran climbing-image elastic bands to 0.06, at the one k-point (¼, ¼, ¼) and without the program's default test that a top has only one unstable direction. Its energies are single points with a search for lower electronic states, on a shifted 2×2×2 mesh, with a smooth cutoff centred on 510 eV, and are extrapolated to no smearing. PBEsol and RPBE have the same structures, scaled to the host's volume in that functional, with no relaxation or search of their own, so a very low barrier can come out negative. They start from r²SCAN's state, or for a foreign guest from V to Ni afresh, with a moment on it.", "search": "The learned potential PET-MAD-S 1.6 let the guest fall, up to six times, to any lower state that it found within 2 Å or behind a barrier under 0.3 eV. It then pulled it in up to 16 directions until it rested in a well 2 Å or more away, and relaxed up to six of those paths. r²SCAN ran up to four of the lowest. From r²SCAN's start, another learned potential then made bands to up to 32 points around the guest, and r²SCAN ran up to three of the lowest. Where r²SCAN met a lower start, both searches proposed again from there, for up to six rounds in all. r²SCAN's lowest band from the last start that moves the guest 1.8 Å or more is given, with any that ends in a well preferred. In 2 of the voids a like guest's result pointed to a much lower path or site, so its path, or its whole structure with this guest in its place, was tried too, with more rounds from any lower start. ", "definitions": "The solution energy is the cell's with the guest, less the host's and that of an atom of the guest's element. Where the host relaxed to a lower state once the guest was taken out, that state is the reference (host_settled_by_eV). The barrier is the path's top over its start, and the top over the element is the sum of those two. Any settling of the glass along the path counts in its top and end. Where the guest's resting place includes the chief moves of a still lower state, which the same cell reached once a guest was taken out in another run, that one is the reference (host_settled_in_another_run_by_eV). An element's reference is its crystal, relaxed in each functional: hexagonal close-packed Zn. A rate is (kT/h) exp(−barrier/kT), with that prefactor assumed, for a guest that is already at the start. It ignores the hop back, and so is no rate of diffusion. Neighbours lie within 0.45 Å of the sum of the two covalent radii. Charges and volumes are Bader's, and are null where the program warned of unstable basins at or beside the guest, and for Be, whose charges proved erratic. Moments are Hirshfeld's, and in a host that is otherwise no magnet a small one on the cell alone may be an artefact. atoms_near lists those within 3.6 Å of the guest, by their x, y and z from it in Å. band is at the one k-point, and gives each image's distance of the guest from its start in Å, and its energy in eV. Of the other bands, an unfinished one was usually stopped as too high, so its top is no saddle, and one to no well ends under 0.05 eV below its top. band's_warnings are the program's own codes. estimated_change_at_a_relaxed_volume_eV comes from the pressures and the bulk modulus, and isn't included in any value.", "lab_check": "This missed its check. It rests on three loose measurements of Cu's activation energy, with a mark of 25% on average. The last probably includes the energy of solution, and our mean top over the element is 58% under it. We found no value that we could use for amorphous Ta–N, Ta–Si–N, Ti–Si–N, W–N or a carbide. In 32 scored cases in metallic glasses the same barrier was on average 53% off, and too low in all. So these single hops' barriers and rates shouldn't be taken for those of long-range diffusion. No solution energy was checked.", "known_errors": "Sites differ, so in nitrides and carbides a case's mean solution energy has a standard error of about 0.24 eV (34% of its typical size), and its mean barrier one of 0.23 eV (18%). In other hosts those are 0.16 eV (26%) and 0.18 eV (16%). A missed path leaves a barrier too high, and a missed site leaves a solution energy too high and usually its barrier too low. A settling of the glass that no run exposed counts as binding, and leaves a solution energy too low. The later rounds of the search lowered the first round's top by over 0.1 eV in 161 of 791 voids. In 5% of hops the motion across the top is chiefly the host's, so the barrier of the guest's own step may differ. In 15 cases, a search twice as hard from another seed moved 90 solution energies by a mean of 0.24 eV (31% of their mean size): 22 down and 14 up by over 0.1 eV, and at worst by 2.0. It moved 88 barriers by a mean of 0.29 eV (22% of their mean size): 22 down and 24 up by over 0.1 eV, and at worst by 2.5. It moved those 15 cases' mean barriers by a mean of 0.16 eV (12% of their mean size). Going from the one k-point to the mesh moved 1309 barriers of voids and vacancies by a mean of 0.05 eV (5% of their mean size), and a 3×3×3 mesh then moved 16 voids' barriers by a mean of 0.02 eV (1% of their mean size). VASP's r²SCAN, on the same structures, differed from 23 barriers by a mean of 0.005 eV (0.5% of their mean size). The test of a top's order left 13 voids' barriers unchanged, 12 of them in metallic glasses. Three more, in trial cells of nitrides, gave no comparison, as the repeat found a lower start. No larger cell was tried.", "the_host": {"cells": "3 periodic cells with no surface, chosen from four or five for a low energy and no strong Bragg peak, though so small a cell can be partly ordered or demixed. Learned potentials quenched them from the melt (NEP89, under 1 GPa, at about 10 and 200 K/ps; PET-MAD-S 1.6 at about 400 K/ps), with springs to keep hot anions from pairing. The learned PET-MAD-S 1.6 annealed each briefly and kept whichever of 630 or more local disturbances, swaps of unlike atoms among them, lowered it, and r²SCAN relaxed it to about zero stress. Such a glass can still settle further, and a deposited film can be more porous, less pure or crystalline.", "atoms_in_a_cell": {"B": 22, "N": 18, "W": 70}, "in_r²SCAN_without_spin": {"density_g_cm3": 16.06, "one_cell's_rough_bulk_modulus_GPa": 290, "states_at_the_Fermi_level_per_eV_and_atom": 0.43, "mean_Bader_charges_e": {"B": -0.95, "N": -1.54, "W": 0.7}}}, "over_the_voids": {"solution_energy_eV": {"count": 6, "mean": {"r²SCAN": 0.64, "PBEsol": 0.58, "RPBE": 0.85}, "r²SCAN's_range": [0.0], "r²SCAN's_standard_error": 0.17, "methods'_agreement_beyond_0.05_eV": {"on_each_member's_sign": {"agree": 5, "disagree": 1}, "on_each_pair's_order": {"agree": 12, "disagree": 2, "too_close_to_tell": 1}}}, "barrier_eV": {"count": 6, "mean": {"r²SCAN": 2.04, "PBEsol": 2.05, "RPBE": 1.89}, "r²SCAN's_range": [1.72, 2.65], "r²SCAN's_standard_error": 0.14, "methods'_agreement_beyond_0.05_eV": {"on_each_member's_sign": {"agree": 6, "disagree": 0}, "on_each_pair's_order": {"agree": 11, "disagree": 2, "too_close_to_tell": 2}}}, "top_over_the_element_eV": {"count": 6, "mean": {"r²SCAN": 2.69, "PBEsol": 2.62, "RPBE": 2.74}, "r²SCAN's_range": [3.57], "r²SCAN's_standard_error": 0.23, "methods'_agreement_beyond_0.05_eV": {"on_each_member's_sign": {"agree": 6, "disagree": 0}, "on_each_pair's_order": {"agree": 12, "disagree": 1, "too_close_to_tell": 2}}}}, "voids": [{"cell": 1, "solution_energy_eV": {"PBEsol": 0.98, "RPBE": 1.28}, "barrier_eV": {"PBEsol": 1.89, "RPBE": 1.67}, "top_over_the_element_eV": {"PBEsol": 2.87, "RPBE": 2.95}, "end_over_start_eV": {"PBEsol": 0.94, "RPBE": 0.51}, "log10_of_the_hop's_rate_per_s": {"100 °C": {"r²SCAN": -11.0, "PBEsol": -12.6, "RPBE": -9.6, "spread": 3.0}, "400 °C": {"r²SCAN": -0.1, "PBEsol": -1.0, "RPBE": 0.7, "spread": 1.7}}, "host_settled_by_eV": {"r²SCAN": 0.07}, "in_r²SCAN": {"start's_distance_from_the_void_Å": 0.2, "at_the_start": {"neighbours": {"N": {"count": 2, "shortest_Å": 2.08, "mean_Å": 2.14}, "W": {"count": 7, "shortest_Å": 2.52, "mean_Å": 2.63}}, "charge_e": 0.18, "volume_Å³": 10.9, "moment_μB": 0.0}, "host_atoms_displaced_over_1_Å_at_the_start": {}, "rise_in_the_cell's_pressure_on_insertion_GPa": 2.09, "estimated_change_at_a_relaxed_volume_eV": {"solution_energy": -0.07, "barrier": -0.06}, "at_the_top": {"neighbours": {"N": {"count": 1, "shortest_Å": 1.94, "mean_Å": 1.94}, "W": {"count": 8, "shortest_Å": 2.4, "mean_Å": 2.67}}, "charge_e": 0.15, "volume_Å³": 11.0, "moment_μB": 0.0}, "moving_most_across_the_top": "B, 4.3 Å from the guest", "at_the_end": {"neighbours": {"W": {"count": 11, "shortest_Å": 2.51, "mean_Å": 2.79}}, "charge_e": -0.18, "volume_Å³": 12.5, "moment_μB": 0.0}, "jump_Å": 2.16, "neighbours_left_behind": 4, "other_atoms_that_moved_over_1_Å": ["N 2.2", "B 1.7", "W 1.7"], "band": [[0.0, 0.0], [0.1, 0.7], [0.1, 1.15], [0.1, 1.12], [0.2, 0.72], [0.2, 0.88], [0.4, 1.66], [0.7, 1.58], [1.4, 1.52], [1.9, 0.68], [2.2, 0.38]], "other_bands'_tops_eV": ["1.77", "2.07", "2.07", "2.43 (unfinished)", "2.43 (unfinished)"], "moved_with_spin": false, "rise_in_the_cell's_pressure_from_start_to_top_GPa": 0.76}}, {"cell": 1, "solution_energy_eV": {"r²SCAN": 0.0, "PBEsol": -0.05, "RPBE": 0.35}, "barrier_eV": {"r²SCAN": 2.04, "PBEsol": 2.03, "RPBE": 1.89}, "top_over_the_element_eV": {"PBEsol": 1.98, "RPBE": 2.23}, "end_over_start_eV": {"r²SCAN": -0.21, "PBEsol": -0.28, "RPBE": -0.25}, "log10_of_the_hop's_rate_per_s": {"100 °C": {"r²SCAN": -14.7, "PBEsol": -14.5, "RPBE": -12.6, "spread": 2.1}, "400 °C": {"r²SCAN": -2.2, "PBEsol": -2.0, "RPBE": -1.0, "spread": 1.2}}, "host_settled_in_another_run_by_eV": {"r²SCAN": 0.1}, "in_r²SCAN": {"start's_distance_from_the_void_Å": 2.4, "at_the_start": {"neighbours": {"B": {"count": 1, "shortest_Å": 2.51, "mean_Å": 2.51}, "N": {"count": 1, "shortest_Å": 1.99, "mean_Å": 1.99}, "W": {"count": 8, "shortest_Å": 2.48, "mean_Å": 2.68}}, "charge_e": 0.08, "volume_Å³": 11.7, "moment_μB": 0.0, "atoms_near": "N 0.75 -0.92 -1.59; W -0.45 0.33 2.42; B 1.11 -1.30 1.83; W -2.53 0.42 -0.33; W 1.74 0.88 -1.81; W -0.99 -0.38 -2.45; W 0.95 2.50 0.14; W 2.65 0.10 0.76; W -0.83 -2.29 1.33; W 1.53 -2.36 -0.30; N -0.21 2.27 1.80; N -0.04 1.47 -2.78; N -0.66 -3.04 -0.55; N -1.96 -1.03 2.54; W -2.62 -2.15 -1.11"}, "host_atoms_displaced_over_1_Å_at_the_start": {"B": 2, "N": 2, "W": 2}, "rise_in_the_cell's_pressure_on_insertion_GPa": 2.3, "estimated_change_at_a_relaxed_volume_eV": {"solution_energy": -0.07, "barrier": -0.11}, "at_the_top": {"neighbours": {"B": {"count": 1, "shortest_Å": 2.28, "mean_Å": 2.28}, "N": {"count": 1, "shortest_Å": 2.23, "mean_Å": 2.23}, "W": {"count": 5, "shortest_Å": 2.35, "mean_Å": 2.53}}, "charge_e": 0.12, "volume_Å³": 12.3, "moment_μB": 0.0}, "moving_most_across_the_top": "the guest", "at_the_end": {"neighbours": {"W": {"count": 8, "shortest_Å": 2.53, "mean_Å": 2.73}}, "charge_e": 0.03, "volume_Å³": 12.1, "moment_μB": 0.0}, "jump_Å": 3.2, "neighbours_left_behind": 7, "other_atoms_that_moved_over_1_Å": ["W 1.4"], "band": [[0.0, 0.0], [0.2, 0.36], [0.3, 0.06], [0.4, 0.16], [0.6, 0.74], [1.0, 1.46], [1.6, 2.0], [2.0, 1.67], [2.6, 0.64], [3.0, -0.11], [3.2, -0.26]], "other_bands'_tops_eV": ["2.00", "3.25", "4.03 (unfinished)", "4.31 (unfinished)"], "moved_with_spin": false, "rise_in_the_cell's_pressure_from_start_to_top_GPa": 1.33}}, {"cell": 2, "solution_energy_eV": {"r²SCAN": 0.33, "PBEsol": 0.14}, "barrier_eV": {"r²SCAN": 1.99, "PBEsol": 2.12, "RPBE": 1.9}, "top_over_the_element_eV": {"r²SCAN": 2.32, "PBEsol": 2.26, "RPBE": 2.53}, "end_over_start_eV": {"r²SCAN": 1.1, "PBEsol": 1.08, "RPBE": 1.03}, "log10_of_the_hop's_rate_per_s": {"100 °C": {"r²SCAN": -14.0, "PBEsol": -15.8, "RPBE": -12.8, "spread": 3.0}, "400 °C": {"r²SCAN": -1.7, "PBEsol": -2.7, "RPBE": -1.1, "spread": 1.6}}, "in_r²SCAN": {"start's_distance_from_the_void_Å": 0.7, "at_the_start": {"neighbours": {"B": {"count": 1, "shortest_Å": 2.01, "mean_Å": 2.01}, "N": {"count": 1, "shortest_Å": 2.16, "mean_Å": 2.16}, "W": {"count": 7, "shortest_Å": 2.53, "mean_Å": 2.65}}, "charge_e": 0.1, "volume_Å³": 11.3, "moment_μB": 0.0, "atoms_near": "B -1.28 -0.88 1.28; N -1.26 0.13 -1.75; W 2.38 -0.36 0.79; W 0.98 2.38 0.50; W 1.18 -1.89 -1.41; W -1.69 1.25 1.61; W 0.03 1.74 -2.00; W -1.93 -1.65 -0.81; N -0.97 2.49 -0.22; W 0.33 -2.49 1.19; N 1.24 -1.06 2.47; N 2.80 -0.54 -1.28; N 2.97 1.63 0.43; W -0.54 -0.71 3.40"}, "host_atoms_displaced_over_1_Å_at_the_start": {"N": 2}, "rise_in_the_cell's_pressure_on_insertion_GPa": 1.23, "estimated_change_at_a_relaxed_volume_eV": {"solution_energy": -0.03, "barrier": -0.09}, "at_the_top": {"neighbours": {"B": {"count": 1, "shortest_Å": 2.05, "mean_Å": 2.05}, "N": {"count": 2, "shortest_Å": 1.9, "mean_Å": 1.96}, "W": {"count": 8, "shortest_Å": 2.37, "mean_Å": 2.88}}, "charge_e": 0.54, "volume_Å³": 10.4, "moment_μB": 0.0, "atoms_near": "N -0.04 -0.64 -1.79; N 0.53 1.90 -0.47; B -0.12 -1.55 1.34; W -0.81 0.32 2.21; W 1.46 0.92 -2.03; W -0.72 -2.49 -0.77; W 2.16 1.64 0.61; W -1.90 0.02 -2.26; W -2.57 1.69 0.39; W -0.86 2.50 -1.85; W -3.10 -0.95 0.08; W -0.43 3.12 0.96"}, "moving_most_across_the_top": "the guest", "at_the_end": {"neighbours": {"B": {"count": 1, "shortest_Å": 2.29, "mean_Å": 2.29}, "N": {"count": 2, "shortest_Å": 2.08, "mean_Å": 2.11}, "W": {"count": 7, "shortest_Å": 2.53, "mean_Å": 2.64}}, "charge_e": 0.18, "volume_Å³": 10.6, "moment_μB": 0.0}, "jump_Å": 2.14, "neighbours_left_behind": 4, "other_atoms_that_moved_over_1_Å": ["N 1.0"], "band": [[0.0, 0.0], [0.1, 0.13], [0.4, 0.53], [0.9, 1.66], [1.4, 2.01], [1.9, 1.85], [2.1, 1.65], [2.0, 1.18], [2.1, 1.2], [2.1, 1.2], [2.1, 1.13]], "other_bands'_tops_eV": ["2.03", "2.56 (unfinished)", "3.31 (unfinished)"], "moved_with_spin": false, "rise_in_the_cell's_pressure_from_start_to_top_GPa": 1.43}}, {"cell": 2, "solution_energy_eV": {"PBEsol": 0.81, "RPBE": 0.65}, "barrier_eV": {"r²SCAN": 1.72, "PBEsol": 1.61, "RPBE": 1.61}, "top_over_the_element_eV": {"r²SCAN": 2.35, "PBEsol": 2.42, "RPBE": 2.26}, "end_over_start_eV": {"r²SCAN": 1.05, "PBEsol": 0.93, "RPBE": 1.01}, "log10_of_the_hop's_rate_per_s": {"100 °C": {"r²SCAN": -10.3, "PBEsol": -8.9, "RPBE": -8.8, "spread": 1.5}, "400 °C": {"r²SCAN": 0.3, "PBEsol": 1.1, "RPBE": 1.1, "spread": 0.8}}, "in_r²SCAN": {"start's_distance_from_the_void_Å": 1.2, "at_the_start": {"neighbours": {"B": {"count": 2, "shortest_Å": 2.05, "mean_Å": 2.08}, "W": {"count": 7, "shortest_Å": 2.5, "mean_Å": 2.7}}, "charge_e": -0.17, "volume_Å³": 12.1, "moment_μB": 0.0}, "host_atoms_displaced_over_1_Å_at_the_start": {"B": 1, "W": 2}, "rise_in_the_cell's_pressure_on_insertion_GPa": 4.68, "estimated_change_at_a_relaxed_volume_eV": {"solution_energy": -0.35, "barrier": -0.13}, "at_the_top": {"neighbours": {"B": {"count": 1, "shortest_Å": 2.04, "mean_Å": 2.04}, "W": {"count": 7, "shortest_Å": 2.52, "mean_Å": 2.85}}, "charge_e": 0.02, "volume_Å³": 13.7, "moment_μB": 0.0, "atoms_near": "B -0.31 -0.96 1.78; W -0.91 1.65 -1.67; W 2.23 0.10 -1.31; B -2.45 0.41 -0.75; W 1.23 -2.24 0.81; W -2.44 -0.41 1.33; W -0.47 2.61 1.36; B 1.73 1.73 1.88; W 0.46 -0.31 -3.10; N 2.48 -1.89 -0.72; W 1.70 -0.35 2.75; N -2.13 1.49 2.03; W 1.24 3.06 -0.60; W -2.36 -1.32 -2.06"}, "moving_most_across_the_top": "the guest", "at_the_end": {"neighbours": {"B": {"count": 2, "shortest_Å": 2.3, "mean_Å": 2.4}, "W": {"count": 8, "shortest_Å": 2.57, "mean_Å": 2.79}}, "charge_e": 0.0, "volume_Å³": 13.2, "moment_μB": 0.0}, "jump_Å": 2.36, "neighbours_left_behind": 4, "other_atoms_that_moved_over_1_Å": ["W 2.1", "W 1.4"], "band": [[0.0, 0.0], [0.0, 0.48], [0.1, 0.2], [0.3, 1.1], [0.3, 1.54], [1.1, 1.76], [2.4, 1.12]], "band's_warnings": ["neb_end_point"], "other_bands'_tops_eV": ["2.64", "4.05 (unfinished)", "2.59 (unfinished)"], "proposed_paths_that_gave_no_band": 1, "moved_with_spin": false, "rise_in_the_cell's_pressure_from_start_to_top_GPa": 0.85}}, {"cell": 3, "took_the_site_of_a_host_atom": "B", "solution_energy_eV": {"r²SCAN": 0.92, "PBEsol": 0.69, "RPBE": 1.06}, "barrier_eV": {"r²SCAN": 2.65, "PBEsol": 2.57, "RPBE": 2.52}, "top_over_the_element_eV": {"r²SCAN": 3.57, "PBEsol": 3.26, "RPBE": 3.58}, "end_over_start_eV": {"r²SCAN": 2.24, "PBEsol": 2.17, "RPBE": 2.07}, "log10_of_the_hop's_rate_per_s": {"100 °C": {"r²SCAN": -22.9, "PBEsol": -21.8, "RPBE": -21.1, "spread": 1.8}, "400 °C": {"r²SCAN": -6.7, "PBEsol": -6.1, "RPBE": -5.7, "spread": 1.0}}, "in_r²SCAN": {"start's_distance_from_the_void_Å": 1.5, "at_the_start": {"neighbours": {"B": {"count": 1, "shortest_Å": 2.15, "mean_Å": 2.15}, "N": {"count": 1, "shortest_Å": 2.29, "mean_Å": 2.29}, "W": {"count": 8, "shortest_Å": 2.56, "mean_Å": 2.79}}, "charge_e": 0.14, "volume_Å³": 12.0, "moment_μB": 0.0, "atoms_near": "B -1.72 0.80 1.01; N -0.85 -0.25 -2.11; W 1.54 1.40 1.48; W 1.05 -1.86 1.49; W -0.57 2.61 -0.39; W -0.51 -2.15 -1.57; W -2.51 0.31 -1.03; N 1.35 -2.20 -0.94; W -0.83 -0.07 2.75; W -2.26 -1.63 0.83; N 0.71 1.91 -2.13; W 2.48 1.84 -0.99; N 2.62 0.07 -1.92; B 1.34 -0.02 3.20; B -2.74 2.09 0.46; W 3.45 -0.63 0.05; B -0.98 -2.30 2.48; B 2.78 -0.33 2.18"}, "host_atoms_displaced_over_1_Å_at_the_start": {"B": 1, "N": 1, "W": 1}, "rise_in_the_cell's_pressure_on_insertion_GPa": 1.47, "estimated_change_at_a_relaxed_volume_eV": {"solution_energy": -0.03, "barrier": -0.05}, "at_the_top": {"neighbours": {"B": {"count": 1, "shortest_Å": 2.06, "mean_Å": 2.06}, "W": {"count": 7, "shortest_Å": 2.51, "mean_Å": 2.7}}, "charge_e": -0.04, "volume_Å³": 12.3, "moment_μB": 0.0, "atoms_near": "B 0.37 -0.74 1.88; W -0.70 1.88 -1.52; W 1.40 -0.53 -2.10; W -2.15 -0.89 1.14; B -0.19 -2.22 -1.35; B 0.40 2.56 0.41; W 0.47 -2.61 0.75; W 0.78 1.45 2.21; W 2.66 -0.23 0.99; W -1.87 -0.87 -2.03; N 0.93 1.32 -2.59; W -2.01 2.20 1.39; N 3.15 -0.16 -1.16"}, "moving_most_across_the_top": "W, 2.6 Å from the guest", "at_the_end": {"neighbours": {"B": {"count": 1, "shortest_Å": 2.14, "mean_Å": 2.14}, "W": {"count": 8, "shortest_Å": 2.59, "mean_Å": 2.85}}, "charge_e": 0.12, "volume_Å³": 12.7, "moment_μB": 0.0}, "jump_Å": 2.83, "neighbours_left_behind": 5, "other_atoms_that_moved_over_1_Å": ["W 2.6", "B 1.4"], "band": [[0.0, 0.0], [0.1, 0.07], [0.1, 0.57], [0.2, 0.66], [0.9, 1.2], [1.5, 1.61], [1.9, 2.05], [2.2, 2.35], [2.5, 2.61], [2.6, 2.5], [2.8, 2.36]], "other_bands'_tops_eV": ["2.63", "2.65", "2.74 (unfinished)", "2.81 (unfinished)", "3.45 (unfinished)"], "moved_with_spin": false, "rise_in_the_cell's_pressure_from_start_to_top_GPa": 0.88}}, {"cell": 3, "solution_energy_eV": {"r²SCAN": 0.87, "PBEsol": 0.89, "RPBE": 1.13}, "barrier_eV": {"r²SCAN": 2.09, "PBEsol": 2.05, "RPBE": 1.78}, "top_over_the_element_eV": {"r²SCAN": 2.96, "PBEsol": 2.94, "RPBE": 2.91}, "end_over_start_eV": {"r²SCAN": 0.47, "PBEsol": 0.27, "RPBE": 0.22}, "log10_of_the_hop's_rate_per_s": {"100 °C": {"r²SCAN": -15.3, "PBEsol": -14.8, "RPBE": -11.1, "spread": 4.2}, "400 °C": {"r²SCAN": -2.5, "PBEsol": -2.2, "RPBE": -0.2, "spread": 2.3}}, "in_r²SCAN": {"start's_distance_from_the_void_Å": 0.2, "at_the_start": {"neighbours": {"B": {"count": 1, "shortest_Å": 2.34, "mean_Å": 2.34}, "N": {"count": 2, "shortest_Å": 1.91, "mean_Å": 2.07}, "W": {"count": 8, "shortest_Å": 2.42, "mean_Å": 2.72}}, "charge_e": 0.36, "volume_Å³": 9.9, "moment_μB": 0.0}, "host_atoms_displaced_over_1_Å_at_the_start": {"N": 1}, "rise_in_the_cell's_pressure_on_insertion_GPa": 1.91, "estimated_change_at_a_relaxed_volume_eV": {"solution_energy": -0.05, "barrier": -0.15}, "at_the_top": {"neighbours": {"B": {"count": 1, "shortest_Å": 2.15, "mean_Å": 2.15}, "W": {"count": 7, "shortest_Å": 2.5, "mean_Å": 2.76}}, "charge_e": -0.01, "volume_Å³": 13.1, "moment_μB": 0.0, "atoms_near": "B -0.99 0.08 1.90; W 0.42 1.88 1.59; W -0.55 -1.09 -2.23; W 0.37 -1.79 1.88; B -2.09 0.70 -1.46; W 1.56 0.82 -2.12; B -0.77 1.15 -2.47; W 2.39 -1.58 -0.10; W -0.83 2.65 -0.75; N 1.23 -2.15 -1.66; W -2.79 1.26 0.68; N -2.38 0.20 2.47; W 3.12 1.47 -0.02; W -0.11 -3.41 -0.76; W 2.67 0.02 2.39"}, "moving_most_across_the_top": "the guest", "at_the_end": {"neighbours": {"B": {"count": 1, "shortest_Å": 2.28, "mean_Å": 2.28}, "W": {"count": 8, "shortest_Å": 2.55, "mean_Å": 2.69}}, "charge_e": -0.24, "volume_Å³": 12.7, "moment_μB": 0.0}, "jump_Å": 3.72, "neighbours_left_behind": 9, "other_atoms_that_moved_over_1_Å": ["W 1.7", "B 1.5"], "band": [[0.0, 0.0], [0.6, 1.3], [1.6, 1.14], [2.9, 2.2], [3.5, 2.05], [3.8, 1.79], [3.7, 0.47]], "other_bands'_tops_eV": ["2.20", "2.36", "2.50", "2.68", "2.91 (unfinished)"], "moved_with_spin": false, "rise_in_the_cell's_pressure_from_start_to_top_GPa": 1.81}}], "run_times": ["a search for paths on the learned potential PET-MAD-S 1.6 (111 atoms): 4,252 s on 16 vCPUs (Intel Xeon).", "r²SCAN relaxations and elastic bands in our DFT code, for a guest in a void, 25 runs (111 atoms): 15 to 127 s each on one H100.", "searches for saddles and their ends with a learned potential, and not DFT, 10 runs (111 atoms): 75 to 168 s each on one shared H100.", "a search for paths on the learned potential PET-MAD-S 1.6, 6 runs (111 atoms): 1,313 to 2,415 s each on 4 vCPUs (AMD EPYC).", "searches for lower electronic states, and single points in r²SCAN, PBEsol and RPBE, in our DFT code, 7 runs (110 to 111 atoms): 31 to 92 s each on one H100.", "r²SCAN relaxation of an element's crystal in our DFT code (2 atoms): 9 s on 8 vCPUs (AMD EPYC).", "PBEsol relaxation of an element's crystal in our DFT code (2 atoms): 6 s on 8 vCPUs (AMD EPYC).", "RPBE relaxation of an element's crystal in our DFT code (2 atoms): 7 s on 8 vCPUs (AMD EPYC).", "searches for lower electronic states, and single points in r²SCAN, PBEsol and RPBE, in our DFT code, 3 runs (110 atoms): 34 to 39 s each on one H200."]}